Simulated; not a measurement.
{"formula": "Ac2MgMoO6", "space_group": "P-1", "property": "band gap", "method": {"name": "HSE06, without phonons or spin–orbit coupling", "program": "dft", "known_error": "In our one test on a magnet of a 4d or 5d metal HSE06's gap was about 2 eV wider than the measured one, and in 44 magnetic insulators of 3d metals it missed by 0.7 eV on average."}, "notes": ["Whether the gap is direct is judged in the zone of the magnetic cell, which is twice as large as the crystal's primitive cell and folds its bands.", "Spin–orbit coupling, which is left out, may change this gap.", "An atomic sphere holds only a third to three quarters of a 4d or 5d ion's spin.", "The remaining notes are on the crystal's structure and ground state.", "The gap in r²SCAN+U may be too narrow, but a U on Mo or W can also open a gap in a crystal that is really a metal.", "r²SCAN+U can choose the wrong magnetic order, or give one to a crystal that really has none.", "With a U, an order of the d orbitals can distort a crystal far more than it really does."], "caution": "Some of these results are doubtful; see the notes after them.", "values": {"band_gap_eV": 1.73, "gap_type": "indirect, but nearly direct", "least_direct_gap_eV": 1.74, "band_gap_with_spin_orbit_eV": null, "sizes_of_the_largest_moments_within_atomic_spheres_μB": {"Mo": 1.04}}, "structure": {"cell": {"a": 5.663, "b": 5.664, "c": 5.698, "alpha": 60.56, "beta": 60.9, "gamma": 89.82}, "sites": [["Mg", "1a", 0, 0, 0], ["Ac", "2i", 0.2436, 0.7444, 0.5043], ["Mo", "1e", 0.5, 0.5, 0], ["O", "2i", 0.2064, 0.2935, 0.0067], ["O", "2i", 0.2143, 0.2852, 0.5024], ["O", "2i", 0.3249, 0.8169, 0.9403]], "relaxed_in": "r²SCAN+U (U = 2.7 eV on Mo)", "starting_structure": "a calculated one from the Alexandria database"}, "ground_state": {"method": "r²SCAN+U", "program": "dft", "energy_above_hull_meV_per_atom": 0, "band_gap_eV": 1.51, "band_gap_with_spin_orbit_eV": 1.51, "magnetic_order": "antiferromagnetic"}, "notes_on_the_results": {"notes": ["HSE06 can hold up moments and open a false gap in a compound of a 4d or 5d metal that is really a metal, as many ruthenates and molybdates are.", "HSE06 with spin–orbit coupling isn't set up here for magnets. The change that the coupling makes in r²SCAN+U would leave a gap of 1.73 eV, but what it does to this partly filled shell there needn't hold in HSE06.", "The remaining notes are on the crystal's structure and ground state.", "The crystal's relaxation began in space group C2/m with 10 atoms in the primitive cell, and didn't keep that symmetry."]}, "run_times": {"this_property": ["HSE06 single point with band energies, 2 runs (20 atoms, 24 k-points, bands at 5 k-points, spin-polarised): 46 to 56 s each on 32 vCPUs (Intel Xeon).", "PBEsol+U single point, 2 runs (20 atoms, 12 k-points, spin-polarised): 13 to 17 s each on 4 vCPUs (Intel Xeon).", "PBEsol+U search for the lowest filling of the orbitals (20 atoms, 12 k-points, spin-polarised, light settings): 67 s on 4 vCPUs (Intel Xeon).", "Together these used 61 vCPU-minutes."]}}